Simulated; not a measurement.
{"formula": "SnSe2", "space_group": "Ibam", "property": "phonon spectrum", "method": {"name": "harmonic phonons by finite displacements in r²SCAN+rVV10", "program": "Our DFT code for the forces and phonopy 4.13 for the dynamical matrices, with our own scripts for the force constants, their interpolation and the sums", "known_error": "In our tests of r²SCAN, 11 of 136 crystals with a measured structure had an imaginary mode, and in 7 crystals whose lowest mode was at 20i to 73i cm⁻¹, VASP's lay within 9 cm⁻¹ of it. Those tests had phonopy's usual interpolation, and not this one, which hasn't been tested against measurement. It's least sure for the softest sound waves, which it can make too stiff or too soft, above all in layers, chains or molecules."}, "notes": ["The force constants are from frozen waves at 5 distinct wavevectors, on a superlattice that is at least 12 Å across. One further wave was calculated apart, and the interpolation doesn't use it.", "The LO–TO splitting is from Born charges and ε∞ found by perturbation theory in our DFT code with r²SCAN.", "The zone's boundary is listed only where a wave doubles the cell.", "A negative frequency is an imaginary one.", "Wavevectors q are in the reciprocal axes of the conventional cell. After ≡ comes the shortest equivalent one.", "The values leave out spin–orbit coupling.", "The remaining notes are on the crystal's structure and ground state.", "The gap in r²SCAN+rVV10 is typically 20 to 30% too narrow, by our tests."], "caution": "Some of these results are doubtful; see the notes after them.", "structure": {"cell": {"a": 6.401, "b": 9.19, "c": 6.651}, "sites": [["Sn", "4a", 0, 0, 0.25], ["Se", "8j", 0.2286, 0.1383, 0]], "relaxed_in": "r²SCAN+rVV10", "starting_structure": "a guess, made by putting other elements into a known structure and scaling its cell"}, "values": {"has_imaginary_modes": null, "highest_frequency_cm-1": 277, "optical_frequencies_at_gamma_cm-1": [50, 51, 57, 71, 80, 82, 144, 173, 190, 202, 203, 205, 244, 252, 275], "frequencies_at_zone_boundary_cm-1": {"q = (1/2, 1/2, 0)": [-3, 18, 40, 46, 53, 56, 68, 77, 84, 147, 173, 189, 202, 203, 207, 248, 263, 274], "q = (0, 0, 1) ≡ (0, 1, 0)": [15, 42, 44, 47, 51, 53, 72, 76, 77, 152, 173, 189, 202, 204, 209, 252, 266, 277], "q = (0, 1/2, 1/2)": [27, 27, 40, 40, 63, 63, 84, 84, 96, 96, 190, 190, 196, 196, 252, 252, 259, 259], "q = (1/2, 0, 1/2)": [33, 33, 43, 43, 58, 58, 85, 85, 96, 96, 190, 190, 197, 197, 255, 255, 256, 256]}, "dispersion_cm-1": {"(ζ, 0, 0)": {"ζ = 0": [0, 0, 0, 50, 51, 57, 71, 82, 84, 144, 173, 190, 202, 203, 205, 244, 260, 275], "ζ = 1/4*": [13, 22, 23, 47, 50, 56, 70, 81, 82, 144, 174, 189, 202, 203, 206, 245, 261, 274], "ζ = 1/2*": [18, 34, 36, 41, 50, 54, 69, 79, 80, 147, 175, 188, 202, 204, 207, 248, 263, 274], "ζ = 3/4*": [17, 40, 42, 43, 50, 53, 71, 77, 78, 150, 174, 188, 203, 203, 208, 250, 265, 276], "ζ = 1": [15, 42, 44, 47, 51, 53, 72, 76, 77, 152, 173, 189, 202, 204, 209, 252, 266, 277]}, "(0, ζ, 0)": {"ζ = 0": [0, 0, 0, 50, 51, 57, 71, 80, 89, 144, 173, 190, 202, 203, 205, 252, 255, 275], "ζ = 1/4*": [12, 16, 16, 49, 50, 55, 71, 79, 87, 145, 173, 189, 202, 203, 205, 254, 255, 275], "ζ = 1/2*": [18, 31, 31, 49, 49, 52, 72, 78, 82, 148, 174, 188, 202, 203, 207, 253, 258, 276], "ζ = 3/4*": [17, 40, 40, 46, 50, 52, 72, 77, 77, 151, 173, 188, 202, 203, 208, 252, 263, 277], "ζ = 1": [15, 42, 44, 47, 51, 53, 72, 76, 77, 152, 173, 189, 202, 204, 209, 252, 266, 277]}, "(0, 0, ζ)": {"ζ = 0": [0, 0, 0, 50, 51, 57, 71, 80, 82, 144, 173, 190, 202, 205, 244, 250, 252, 275], "ζ = 1/4*": [13, 16, 47, 53, 53, 54, 68, 81, 83, 126, 180, 192, 201, 201, 247, 251, 255, 270], "ζ = 1/2*": [22, 25, 45, 49, 59, 61, 84, 86, 91, 99, 188, 192, 197, 197, 250, 254, 255, 265], "ζ = 3/4*": [39, 40, 46, 47, 48, 50, 69, 82, 83, 134, 182, 191, 195, 202, 229, 250, 262, 273], "ζ = 1": [15, 42, 44, 47, 51, 53, 72, 76, 77, 152, 173, 189, 202, 204, 209, 252, 266, 277]}}, "density_of_states": {"bin_width_cm-1": 20, "percent_of_modes": [2, 10, 20, 8, 11, 2, 2, 2, 2, 15, 6, 2, 11, 7], "percent_imaginary": "<0.1"}, "mean_frequency_cm-1": null, "zero_point_energy_meV_per_atom": null, "vibrational_entropy_J_per_K_mol_atoms": null, "isochoric_heat_capacity_J_per_K_mol_atoms": null}, "ground_state": {"method": "r²SCAN+rVV10", "program": "our DFT code", "energy_above_hull_meV_per_atom": 113, "magnetic_order": "none"}, "notes_on_the_results": {"notes": ["For the interpolation, each force constant, apart from the dipoles' part, which is summed by Ewald's method, is shared among its pair's periodic images, with weights that fall as the seventh power of their distance, and the shares are then adjusted to meet Born and Huang's conditions of rotational invariance and zero stress. That leaves the modes at the superlattice's own wavevectors as they were calculated.", "Calculated apart, the lowest mode is 7 cm⁻¹ at q = (1/8, 3/8, 0), where the interpolation gives 15.", "It isn't settled whether any mode is imaginary. The lowest calculated mode is 3i cm⁻¹ at q = (1/2, 1/2, 0). That mode's stiffness is within the calculation's noise of zero. It has 57% of its kinetic energy on Se and 43% on Sn, and moves the atoms mostly along c.", "The optical frequencies at Γ are without the shift of the longitudinal modes, which takes none above the highest.", "The sums over the modes don't count as values, since they need every mode to be real, which is in doubt. With every imaginary mode taken as a real one of the same size, the sums over the zone give a mean frequency of 133 cm⁻¹, a zero-point energy of 24.8 meV per atom, and at 298 K an entropy of 43.2 and a heat capacity of 23.8 J/(K·mol of atoms). The lowest gap in the spectrum runs from 152 to 173 cm⁻¹.", "The dispersion's lines are in the reciprocal axes of the conventional cell, and run from Γ up to the wave that doubles the primitive cell. A point with * is interpolated, which is least sure for the lowest branches, and can make a real mode imaginary, or an imaginary one real. At ζ = 0 the longitudinal modes have their shift for that direction.", "The remaining notes are on the crystal's structure and ground state.", "The crystal lies 113 meV per atom above another structure of this formula, a measured one (COD 1548807) in space group P-3m1."]}, "run_times": {"this_property": ["Our DFT code, r²SCAN+rVV10 single point, 8 runs (6 atoms): from 13 s to 31 s (both of those: 128 k-points) on 4 vCPUs (Intel Xeon), summing to 3.6 min.", "Our DFT code, r²SCAN+rVV10 single point, 25 runs: from 12 s (12 atoms, 64 k-points) to 2.4 min (48 atoms, 25 k-points) on 16 vCPUs, summing to 13 min.", "Our DFT code, r²SCAN DFPT permittivity and Born charges with their ground state (6 atoms, 72 k-points, 6×6×6 k-mesh for the density and further k-points of its own for the field's response): 1.9 min on 4 vCPUs (Intel Xeon).", "phonopy, phonon spectrum and thermal properties from given force constants (6 atoms): 3 s on 4 vCPUs (Intel Xeon).", "phonopy, phonon spectrum and thermal properties from given force constants (6 atoms): 8 s on 1 vCPU (Intel Xeon).", "phonopy, phonon density of states from given force constants (6 atoms): 3 s on 1 vCPU (Intel Xeon).", "phonopy, phonon dispersion from given force constants (6 atoms): 1 s on 1 vCPU (Intel Xeon).", "Together these used 3.9 vCPU-hours."]}}